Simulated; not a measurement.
{"series": "the step H in the O vacancy → the vacancy + H on a nearby anion, in a cell of charge +1, at the O vacancy of amorphous InGaZnO₄ in a stack of amorphous Al₂O₃ on amorphous InGaZnO₄, by its depth at interface 2, amorphous InGaZnO₄ over amorphous Al₂O₃", "what_changes": "its depth, and with it the local bonds and strain, which differ from site to site", "about": "These values are gathered from the members' own records, and the series may have further members that aren't given here. A pair of members is compared in the methods that have both. The methods disagree on it if two put it in opposite orders, each by more than any stated margin, and it's otherwise too close to tell if one is within that margin. Signs are counted likewise. A percentage is null where the mean size is within the margin. Agreement between methods doesn't show that they're right.", "quantities": [{"quantity": "the barrier from the start, in eV", "methods_and_checks": ["Plane-wave PAW DFT, with waves that fade out about a cutoff of 510 eV and end at 561, the one k-point (¼, ¼, ¼) and 0.01 eV of Gaussian smearing. A learned potential proposed each route, and r²SCAN and HSE06 each relaxed its ends and its elastic band, unless a member's note says otherwise. The other hybrids are single points on HSE06's path, and the other functionals on r²SCAN's. Each member has its own lowest route, so the partner atoms can differ, as well as what the series changes. A route has a start and an end. Each is this route's own local minimum, with the reactants or the products side by side, and their lowest form can lie well under it. Against 10 measured activation energies of H₂'s reaction with dangling bonds and of the H's loss, with zero-point terms, HSE06 was 0.35 eV off on average (16% of their size). That missed our marks, but beat predicting no change between like cases. The others' mean misses were: HISS 0.36 eV (17%), r²SCAN 0.39 eV (18%). At the Si and Ge of a channel, its barriers counted from H₂ in the gas were on average 0.33 eV too low (21%), and its energies to free an H atom 0.48 eV too high (18%). Some of the measured barriers count from H₂ dissolved in the oxide, which could move that first error by 0.1 eV (6%) either way. Those are all in Si, SiGe, SiC or SiO₂, and no other material's, passivant's or step's energy was checked."], "members": [{"member": "at a depth of 0.7 Å (O135, which was bonded to one Al, one Ga and one In)", "note": "In HSE06 and r²SCAN an atom over 5 Å away moves by over 0.4 Å between the ends, so the energies may include a change in the stack itself. The two paths differ in whether O73–Al181 changes, so some of the functionals' spread may come from that.", "HSE06": 1.83, "HISS": 2.09, "r²SCAN": 1.86}, {"member": "at a depth of 1.6 Å (O109, which was bonded to two In and two Zn)", "note": "In r²SCAN another route's end, with the products placed otherwise, lies 0.31 eV under this one's, so the barrier from there is that much higher.", "HSE06": 1.55, "HISS": 1.8, "r²SCAN": 1.49}, {"member": "at a depth of 2.5 Å (O76, which was bonded to two In, one Ga and one Zn)", "note": "In HSE06 the program warned that the band's barrier is doubtful. In HSE06 and r²SCAN the program warned that an end may lie above its minimum, which would make the barrier from it too low. In HSE06 and r²SCAN an atom over 5 Å away moves by over 0.4 Å between the ends, so the energies may include a change in the stack itself. In HSE06 no point of the path is higher than its end, which stands for the top. In HSE06 the path from the end has to climb at least 0.47 eV out of a well past the top, which is more than its barrier. So no rate is given that way. In HSE06 the path passes a well of at least 0.47 eV, so it is more than one step, and only one of its tops was climbed. In HSE06 the path dips at least 0.15 eV under its start on that side of the top, so the barrier from that dip is higher. In r²SCAN the end lies under 0.03 eV below the top, and so is hardly a minimum. In r²SCAN the path from the end has to climb at least 0.41 eV out of a well past the top, which is more than its barrier. So no rate is given that way. In r²SCAN the path passes a well of at least 0.41 eV, so it is more than one step, and only one of its tops was climbed. In r²SCAN another route's end, with the products placed otherwise, lies 0.33 eV under this one's, so the barrier from there is that much higher. The two paths differ in whether O82–Al176, In21–O72, Zn46–O92 and O82–Al149 change, so some of the functionals' spread may come from that.", "HSE06": 0.86, "HISS": 1.22, "r²SCAN": 0.87}, {"member": "at a depth of 6.6 Å (O95, which was bonded to two Ga, one In and one Zn)", "HSE06": 1.6, "HISS": 1.95, "r²SCAN": 1.54}], "agreement": {"margin": 0.05, "all methods": {"on_each_member's_sign": {"agree": 4, "disagree": 0}, "on_each_pair's_order": {"agree": 5, "disagree": 0, "too_close_to_tell": 1}}, "HISS against HSE06": {"on_each_member's_sign": {"agree": 4, "disagree": 0}, "on_each_pair's_order": {"agree": 5, "disagree": 0, "too_close_to_tell": 1}, "mean_difference": 0.305, "mean_absolute_difference_as_percent_of_the_mean_size": 20.9, "mean_absolute_difference_in_changes_between_members_as_percent_of_their_mean_size": 14.2}, "r²SCAN against HSE06": {"on_each_member's_sign": {"agree": 4, "disagree": 0}, "on_each_pair's_order": {"agree": 5, "disagree": 0, "too_close_to_tell": 1}, "mean_difference": -0.02, "mean_absolute_difference_as_percent_of_the_mean_size": 2.7, "mean_absolute_difference_in_changes_between_members_as_percent_of_their_mean_size": 11.5}}}, {"quantity": "the reverse barrier, in eV", "methods_and_checks": ["Plane-wave PAW DFT, with waves that fade out about a cutoff of 510 eV and end at 561, the one k-point (¼, ¼, ¼) and 0.01 eV of Gaussian smearing. A learned potential proposed each route, and r²SCAN and HSE06 each relaxed its ends and its elastic band, unless a member's note says otherwise. The other hybrids are single points on HSE06's path, and the other functionals on r²SCAN's. Each member has its own lowest route, so the partner atoms can differ, as well as what the series changes. A route has a start and an end. Each is this route's own local minimum, with the reactants or the products side by side, and their lowest form can lie well under it. Against 10 measured activation energies of H₂'s reaction with dangling bonds and of the H's loss, with zero-point terms, HSE06 was 0.35 eV off on average (16% of their size). That missed our marks, but beat predicting no change between like cases. The others' mean misses were: HISS 0.36 eV (17%), r²SCAN 0.39 eV (18%). At the Si and Ge of a channel, its barriers counted from H₂ in the gas were on average 0.33 eV too low (21%), and its energies to free an H atom 0.48 eV too high (18%). Some of the measured barriers count from H₂ dissolved in the oxide, which could move that first error by 0.1 eV (6%) either way. Those are all in Si, SiGe, SiC or SiO₂, and no other material's, passivant's or step's energy was checked."], "members": [{"member": "at a depth of 0.7 Å (O135, which was bonded to one Al, one Ga and one In)", "note": "In HSE06 and r²SCAN an atom over 5 Å away moves by over 0.4 Å between the ends, so the energies may include a change in the stack itself. The two paths differ in whether O73–Al181 changes, so some of the functionals' spread may come from that.", "HSE06": 0.95, "HISS": 1.06, "r²SCAN": 0.81}, {"member": "at a depth of 1.6 Å (O109, which was bonded to two In and two Zn)", "note": "In r²SCAN another route's end, with the products placed otherwise, lies 0.31 eV under this one's, so the barrier from there is that much higher.", "HSE06": 0.98, "HISS": 1.06, "r²SCAN": 0.83}, {"member": "at a depth of 2.5 Å (O76, which was bonded to two In, one Ga and one Zn)", "note": "In HSE06 the program warned that the band's barrier is doubtful. In HSE06 and r²SCAN the program warned that an end may lie above its minimum, which would make the barrier from it too low. In HSE06 and r²SCAN an atom over 5 Å away moves by over 0.4 Å between the ends, so the energies may include a change in the stack itself. In HSE06 no point of the path is higher than its end, which stands for the top. In HSE06 the path from the end has to climb at least 0.47 eV out of a well past the top, which is more than its barrier. So no rate is given that way. In HSE06 the path passes a well of at least 0.47 eV, so it is more than one step, and only one of its tops was climbed. In HSE06 the path dips at least 0.15 eV under its start on that side of the top, so the barrier from that dip is higher. In r²SCAN the end lies under 0.03 eV below the top, and so is hardly a minimum. In r²SCAN the path from the end has to climb at least 0.41 eV out of a well past the top, which is more than its barrier. So no rate is given that way. In r²SCAN the path passes a well of at least 0.41 eV, so it is more than one step, and only one of its tops was climbed. In r²SCAN another route's end, with the products placed otherwise, lies 0.33 eV under this one's, so the barrier from there is that much higher. The two paths differ in whether O82–Al176, In21–O72, Zn46–O92 and O82–Al149 change, so some of the functionals' spread may come from that.", "HSE06": 0.0, "HISS": 0.0, "r²SCAN": 0.02}, {"member": "at a depth of 6.6 Å (O95, which was bonded to two Ga, one In and one Zn)", "HSE06": 1.47, "HISS": 1.51, "r²SCAN": 1.35}], "agreement": {"margin": 0.05, "all methods": {"on_each_member's_sign": {"agree": 3, "disagree": 0, "too_close_to_tell": 1}, "on_each_pair's_order": {"agree": 5, "disagree": 0, "too_close_to_tell": 1}}, "HISS against HSE06": {"on_each_member's_sign": {"agree": 3, "disagree": 0, "too_close_to_tell": 1}, "on_each_pair's_order": {"agree": 5, "disagree": 0, "too_close_to_tell": 1}, "mean_difference": 0.0575, "mean_absolute_difference_as_percent_of_the_mean_size": 6.8, "mean_absolute_difference_in_changes_between_members_as_percent_of_their_mean_size": 8.3}, "r²SCAN against HSE06": {"on_each_member's_sign": {"agree": 3, "disagree": 0, "too_close_to_tell": 1}, "on_each_pair's_order": {"agree": 5, "disagree": 0, "too_close_to_tell": 1}, "mean_difference": -0.0975, "mean_absolute_difference_as_percent_of_the_mean_size": 12.6, "mean_absolute_difference_in_changes_between_members_as_percent_of_their_mean_size": 11.9}}}, {"quantity": "the reaction energy, in eV", "methods_and_checks": ["Plane-wave PAW DFT, with waves that fade out about a cutoff of 510 eV and end at 561, the one k-point (¼, ¼, ¼) and 0.01 eV of Gaussian smearing. A learned potential proposed each route, and r²SCAN and HSE06 each relaxed its ends and its elastic band, unless a member's note says otherwise. The other hybrids are single points on HSE06's path, and the other functionals on r²SCAN's. Each member has its own lowest route, so the partner atoms can differ, as well as what the series changes. A route has a start and an end. Each is this route's own local minimum, with the reactants or the products side by side, and their lowest form can lie well under it. Against 10 measured activation energies of H₂'s reaction with dangling bonds and of the H's loss, with zero-point terms, HSE06 was 0.35 eV off on average (16% of their size). That missed our marks, but beat predicting no change between like cases. The others' mean misses were: HISS 0.36 eV (17%), r²SCAN 0.39 eV (18%). At the Si and Ge of a channel, its barriers counted from H₂ in the gas were on average 0.33 eV too low (21%), and its energies to free an H atom 0.48 eV too high (18%). Some of the measured barriers count from H₂ dissolved in the oxide, which could move that first error by 0.1 eV (6%) either way. Those are all in Si, SiGe, SiC or SiO₂, and no other material's, passivant's or step's energy was checked."], "members": [{"member": "at a depth of 0.7 Å (O135, which was bonded to one Al, one Ga and one In)", "note": "In HSE06 and r²SCAN an atom over 5 Å away moves by over 0.4 Å between the ends, so the energies may include a change in the stack itself. The two paths differ in whether O73–Al181 changes, so some of the functionals' spread may come from that.", "HSE06": 0.88, "HISS": 1.03, "r²SCAN": 1.05}, {"member": "at a depth of 1.6 Å (O109, which was bonded to two In and two Zn)", "note": "In r²SCAN another route's end, with the products placed otherwise, lies 0.31 eV under this one's, so the barrier from there is that much higher.", "HSE06": 0.57, "HISS": 0.74, "r²SCAN": 0.66}, {"member": "at a depth of 2.5 Å (O76, which was bonded to two In, one Ga and one Zn)", "note": "In HSE06 the program warned that the band's barrier is doubtful. In HSE06 and r²SCAN the program warned that an end may lie above its minimum, which would make the barrier from it too low. In HSE06 and r²SCAN an atom over 5 Å away moves by over 0.4 Å between the ends, so the energies may include a change in the stack itself. In HSE06 no point of the path is higher than its end, which stands for the top. In HSE06 the path from the end has to climb at least 0.47 eV out of a well past the top, which is more than its barrier. So no rate is given that way. In HSE06 the path passes a well of at least 0.47 eV, so it is more than one step, and only one of its tops was climbed. In HSE06 the path dips at least 0.15 eV under its start on that side of the top, so the barrier from that dip is higher. In r²SCAN the end lies under 0.03 eV below the top, and so is hardly a minimum. In r²SCAN the path from the end has to climb at least 0.41 eV out of a well past the top, which is more than its barrier. So no rate is given that way. In r²SCAN the path passes a well of at least 0.41 eV, so it is more than one step, and only one of its tops was climbed. In r²SCAN another route's end, with the products placed otherwise, lies 0.33 eV under this one's, so the barrier from there is that much higher. The two paths differ in whether O82–Al176, In21–O72, Zn46–O92 and O82–Al149 change, so some of the functionals' spread may come from that.", "HSE06": 0.86, "HISS": 1.22, "r²SCAN": 0.85}, {"member": "at a depth of 6.6 Å (O95, which was bonded to two Ga, one In and one Zn)", "HSE06": 0.13, "HISS": 0.43, "r²SCAN": 0.19}], "agreement": {"margin": 0.05, "all methods": {"on_each_member's_sign": {"agree": 4, "disagree": 0}, "on_each_pair's_order": {"agree": 5, "disagree": 1}}, "HISS against HSE06": {"on_each_member's_sign": {"agree": 4, "disagree": 0}, "on_each_pair's_order": {"agree": 5, "disagree": 0, "too_close_to_tell": 1}, "mean_difference": 0.245, "mean_absolute_difference_as_percent_of_the_mean_size": 40.2, "mean_absolute_difference_in_changes_between_members_as_percent_of_their_mean_size": 29.9}, "r²SCAN against HSE06": {"on_each_member's_sign": {"agree": 4, "disagree": 0}, "on_each_pair's_order": {"agree": 5, "disagree": 0, "too_close_to_tell": 1}, "mean_difference": 0.0775, "mean_absolute_difference_as_percent_of_the_mean_size": 13.5, "mean_absolute_difference_in_changes_between_members_as_percent_of_their_mean_size": 22.4}}}]}